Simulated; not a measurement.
{"formula": "ZrGeTe4", "space_group": "Cmc2_1", "property": "an insulator's gap by GW with its levels iterated, and r²SCAN's screening held", "method": {"name": "evGW₀, starting from the crystal as relaxed in r²SCAN+rVV10", "program": "VASP 6.6.1; our DFT code", "as_run": ["evGW₀, by VASP on top of our DFT code's G₀W₀, on the structure that r²SCAN+rVV10 relaxed in our DFT code, without spin–orbit coupling or phonons. The levels in G are iterated, while the orbitals and the screening stay r²SCAN's."], "by_quantity": ["band gap, least direct gap: evGW₀"], "in_general": "The quasiparticle levels are put back into the Green's function until they reproduce themselves, while the orbitals and the screening stay r²SCAN's. That suits s and p semiconductors, and fails where r²SCAN's bands are poor. Spin–orbit coupling and phonons are left out. On nine simple solids it missed measured gaps, with phonons' effect removed, by 0.1 eV on average and 0.4 at worst. Our DFT code calculates the first step and VASP the further cycles. Our own scripts extrapolate the first step in plane waves and k-points, add the cycles' change, and interpolate onto denser bands."}, "notes": ["evGW₀, by VASP on top of our DFT code's G₀W₀, on the structure that r²SCAN+rVV10 relaxed in our DFT code, without spin–orbit coupling or phonons. The levels in G are iterated, while the orbitals and the screening stay r²SCAN's."], "structure": {"cell": {"a": 4.007, "b": 16.194, "c": 11.078}, "sites": [["Zr", "4a", 0, 0.1529, 0], ["Ge", "4a", 0, 0.2716, 0.1911], ["Te", "4a", 0, 0.1208, 0.7264], ["Te", "4a", 0, 0.2217, 0.4233], ["Te", "4a", 0, 0.3994, 0.6859], ["Te", "4a", 0, 0.4815, 0.4698]], "relaxed_in": "r²SCAN+rVV10", "starting_structure": "a measured one from the Crystallography Open Database"}, "values": {"band_gap_by_evGW₀_in_eV": 0.84, "least_direct_gap_by_evGW₀_in_eV": 0.96}, "notes_on_the_results": {"notes": ["Band gap by evGW₀: 0.84 eV, indirect, from the zone-boundary point k = (0, 1, 0) to the zone-boundary point k = (0, 0, 0.5). The least direct gap is 0.96 eV, at the zone-boundary point k = (0, 1, 0). Here k is in the reciprocal axes of the conventional cell.", "Between the two edge states r²SCAN gives a gap of 0.47 eV, one step of GW from it gives 0.78 and evGW₀ gives 0.84.", "One step keeps only the share Z of the correction, 0.75 at the top and 0.74 at the bottom, and iterating the levels restores part of the rest.", "Convergence: the first step is our DFT code's, extrapolated in its k-mesh and basis, with a remainder that is fitted to higher cutoffs in small cells. What the cycles add to it is VASP's, on 6 k-points with the screening cut off at 100 eV. The numerical error is about ±0.09 eV, its largest part from the first step's extrapolations.", "Spin–orbit coupling narrows r²SCAN's gap by 0.10 eV, which isn't included."], "on_the_method": {"caveats": ["The numerical error is about ±0.09 eV, its largest part from the first step's extrapolations."], "uncertainty_of_the_calculation": {"band gap": "0.09 eV"}}}, "run_times": {"this_calculation": ["Our DFT code, G₀W₀@r²SCAN quasiparticle energies with their ground state, 3 runs (12 atoms): from 47 s (3 k-points, 906 bands, 100 eV screening cutoff) to 2.8 min (10 k-points, 906 bands, 100 eV screening cutoff) on 4 vCPUs (Intel Xeon), summing to 5.2 min.", "Our DFT code, G₀W₀@r²SCAN quasiparticle energies with their ground state, 2 runs (12 atoms): 77 s (3 k-points, 1,820 bands, 165 eV screening cutoff) and 86 s (20 k-points, 906 bands, 100 eV screening cutoff) on 16 vCPUs (AMD EPYC).", "Our DFT code, G₀W₀@r²SCAN quasiparticle energies with their ground state (12 atoms, 3 k-points, 3,512 bands, 260 eV screening cutoff): 2.8 min on 60 vCPUs (AMD EPYC).", "Our DFT code, r²SCAN+rVV10 single point with band energies, 2 runs (12 atoms, 81 k-points): 16 s (bands at 1 k-point) and 18 s (bands at 10 k-points) on 4 vCPUs (AMD EPYC).", "Our DFT code, r²SCAN single point, 2 runs (12 atoms): 9 s (24 k-points) and 18 s (120 k-points) on 4 vCPUs (AMD EPYC).", "Our DFT code, r²SCAN single point with band energies (12 atoms, 81 k-points, bands at 100 k-points): 24 s on 16 vCPUs (AMD EPYC).", "Our DFT code, r²SCAN single point with band energies, 2 runs (12 atoms, 81 k-points): 25 s (bands at 2 k-points) and 30 s (bands at 18 k-points) on 4 vCPUs.", "Our DFT code, r²SCAN+SOC single point with band energies (12 atoms, 81 k-points, with a search for the band edges over many further k-points): 33 s on 16 vCPUs (AMD EPYC)."]}}